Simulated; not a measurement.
{"formula": "PdSO4", "space_group": "P4_2/m", "property": "Bader charges", "method": {"name": "r²SCAN, with Bader's analysis of the density", "program": "our DFT code", "known_error": "In our tests on over 100 crystals, our DFT code's and VASP's mean charges of an element differed by 0.01 e in the median, and by about 0.3 e at most, in perchlorates, where our DFT code's match a calculation with all the electrons."}, "notes": ["A Bader charge is not an oxidation state: in a salt it's usually smaller, and in an alloy it also counts how the atoms share the space.", "Our own script averages the atoms' charges, and gives any maximum of the density on a bond between two like atoms of a non-metal or metalloid to those atoms.", "The remaining notes are on the crystal's structure and ground state.", "In our tests on compounds of Rh, Ir, Pd, Pt or Au with oxygen or a halogen, the gap in r²SCAN was typically 30 to 50% narrower than HSE06's, which may itself be too wide."], "values": {"mean_charges_e": {"Pd": 1.05, "S": 4.05, "O": -1.27}, "mean_basin_volumes_Å3": {"Pd": 20.0, "S": 3.5, "O": 14.6}}, "structure": {"cell": {"a": 4.302, "c": 8.877}, "sites": [["Pd", "2c", 0, 0.5, 0], ["S", "2e", 0, 0, 0.25], ["O", "8k", 0.1872, 0.217, 0.1569]], "relaxed_in": "r²SCAN", "starting_structure": "a calculated one from the Open Quantum Materials Database"}, "ground_state": {"method": "r²SCAN", "program": "our DFT code", "energy_above_hull_meV_per_atom": 0, "magnetic_order": "none"}, "run_times": {"this_property": ["Our DFT code, r²SCAN single point with Bader charges (12 atoms, 216 k-points): 17 s on 4 vCPUs (AMD EPYC)."]}}